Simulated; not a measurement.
{"formula": "FeAlF5", "space_group": "Immm", "property": "Raman spectrum", "method": {"name": "harmonic modes at Γ, from force constants by displacements in r²SCAN+U, and Raman tensors by perturbation theory in PBEsol, with Placzek's formula for a powder's areas at 532 nm and 300 K, off resonance", "program": "The DFT code, with our own scripts for the modes, their symmetries and their areas", "known_error": "In our tests on 11 magnets with a gap, ten of them with a U, half of 62 measured Raman lines were met within 1.2%, and nine in ten within 3.8%."}, "notes": ["Strongest means of largest area. Widths aren't calculated, and a narrow line may stand taller.", "At third order the DFT code takes a magnet only in a GGA without a U, whose gap is usually far too narrow, and the response may then be several times too large.", "Only a few kinds of bond are examined in naming a mode's motion, so it may also stretch others.", "The magnetic order has less symmetry than the atoms, and the modes are averaged over its domains, so any splitting that it causes is left out.", "Scattering by magnons is left out.", "Wavevectors q are in the reciprocal axes of the conventional cell.", "The remaining notes are on the crystal's structure and ground state.", "In our tests on five chlorides and bromides, the gap in r²SCAN with a U was up to 1.5 eV too narrow. We have tested no fluoride, whose gap may be several eV too narrow.", "r²SCAN+U can choose the wrong magnetic order, or give one to a crystal that really has none."], "caution": "Some of these results are doubtful; see the notes after them.", "values": {"lines_allowed_by_symmetry": 6, "strongest_line_cm-1": null, "strongest_line_percent_of_area": null, "strongest_line_efficiency_1e-9_per_cm_per_sr": null, "total_efficiency_1e-9_per_cm_per_sr": null, "lines": [{"frequency_cm-1": 26, "symmetry": "B3g", "area_percent_of_strongest": null, "kinetic_energy_and_motion": "F 100%"}, {"frequency_cm-1": 212, "symmetry": "B2g", "area_percent_of_strongest": null, "kinetic_energy_and_motion": "F 100%"}, {"frequency_cm-1": 279, "symmetry": "B1g", "area_percent_of_strongest": null, "kinetic_energy_and_motion": "F 100%"}, {"frequency_cm-1": 310, "symmetry": "B3g", "area_percent_of_strongest": null, "kinetic_energy_and_motion": "F 100%"}, {"frequency_cm-1": 436, "symmetry": "Ag", "area_percent_of_strongest": null, "kinetic_energy_and_motion": "F 100%; stretches Al–F"}, {"frequency_cm-1": 612, "symmetry": "Ag", "area_percent_of_strongest": null, "kinetic_energy_and_motion": "F 100%; stretches Al–F"}], "optical_modes_by_where_symmetry_allows_them": {"Raman": "2Ag + B1g + B2g + 2B3g", "infrared": "4B1u + 4B2u + 4B3u"}, "mean_electronic_permittivity_in_PBEsol": null}, "structure": {"cell": {"a": 3.564, "b": 6.205, "c": 7.476}, "sites": [["Fe", "2a", 0, 0, 0], ["Al", "2c", 0.5, 0.5, 0], ["F", "2d", 0.5, 0, 0.5], ["F", "4h", 0, 0.2926, 0.5], ["F", "4i", 0, 0, 0.2605]], "relaxed_in": "r²SCAN+U (U = 2.5 eV on Fe)", "starting_structure": "a measured one from the Crystallography Open Database"}, "ground_state": {"method": "r²SCAN+U", "program": "dft", "energy_above_hull_meV_per_atom": 16, "magnetic_order": "antiferromagnetic"}, "notes_on_the_results": {"notes": ["Those differ slightly, which adds to the error of any difference between the runs, and can by itself fail a check.", "The program's own bound on the numerical error of the Raman tensors, in PBEsol, stayed over a quarter of their largest entry on the meshes that were tried. That happens where the bands are light and the gap is narrow, and here the gap on the k-mesh is about 0.5 eV. So the lines' areas, the permittivity and any longitudinal frequency are unsettled, and nothing that rests on them counts as a value.", "Its lines under 50 cm⁻¹ aren't counted among the strongest, in the shares or in the efficiencies. They lie close to the laser's own line, and their areas go nearly as the inverse square of an unsure frequency. As calculated, and in percent of the strongest line above 50 cm⁻¹, the area is 28 at 26 cm⁻¹.", "By the unsettled areas, the line of largest area above 50 cm⁻¹, at 436 cm⁻¹ and of symmetry Ag, has an efficiency of 20.0 × 10⁻⁹ per cm and steradian, and 58% of the area of all the lines above 50 cm⁻¹. Together, they have 34.6 × 10⁻⁹ per cm and steradian.", "In the vibration at 436 cm⁻¹, with the largest move of an atom taken as 0.1 Å, the first-order changes of length include −0.07 to +0.10 Å for Al–F (1.78 to 1.82 Å long, and changing most at 1.82) and −0.06 to +0.07 Å for Fe–F (1.95 to 2.20 Å long).", "For the three strongest lines above 50 cm⁻¹ by the unsettled areas, the sites with at least 15% of the kinetic energy are: F2 (70%) and F3 (30%) in the Ag line at 436 cm⁻¹; F3 (70%) and F2 (30%) in the Ag line at 612 cm⁻¹; F3 (100%) in the B2g line at 212 cm⁻¹. An element's sites are numbered in the structure's order.", "The Raman tensors hadn't settled with the k-points and the real-space grids. The DFT code bounds their error by 57% of the largest entry, and a strength goes as their square.", "With a least direct gap of only 0.47 eV in PBEsol, the Raman strengths are rough, and in our test a gap of 1.2 eV gave ZnO the wrong strongest line. They grow fast as a gap narrows, so any error in the gap shows in them, and a laser of 2.33 eV that is near the real gap, or above it, gives other strengths, by resonance.", "Its harmonic spectrum, by frozen waves, has a mode of 39i cm⁻¹ at q = (1/2, 1/2, 0), so the crystal may distort at 0 K, and all of this is for the undistorted structure."]}, "run_times": {"this_property": ["r²SCAN+U finite-difference Γ-point phonons with their ground state (14 atoms, 63 k-points, spin-polarised): 6.4 min on 16 vCPUs (AMD EPYC).", "PBEsol single point (14 atoms, 63 k-points, spin-polarised): 8 s on 4 vCPUs (Intel Xeon).", "PBEsol DFPT Raman tensors and χ⁽²⁾ with their ground state, 2 runs (14 atoms, spin-polarised): 15 min (100 k-points, 144-point k-mesh for the field's response in a reduced basis) and 28 min (180 k-points, 6×6×6 k-mesh for the field's response in a reduced basis) on 16 vCPUs (Intel Xeon).", "PBEsol single point (14 atoms, 63 k-points, spin-polarised): 17 s on 4 vCPUs (Intel Xeon).", "PBEsol single point (14 atoms, 243 k-points, spin-polarised): 14 s on 16 vCPUs (Intel Xeon).", "PBEsol single point with band energies, 2 runs (14 atoms, 243 k-points, spin-polarised): 9 s (bands at 24 k-points) and 20 s (bands at 224 k-points) on 16 vCPUs (AMD EPYC).", "Together these used 13 vCPU-hours."]}}